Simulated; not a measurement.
{"what": "The passage of one Mg atom through monolayer h-BN with a four-atom hole (one N and its three neighbours) whose 6 rim atoms each carry one H.", "series": ["Metals through monolayer h-BN with a four-atom hole (one N and its three neighbours) whose 6 rim atoms each carry one H (the metal changes)", "Mg through openings in monolayer h-BN (the opening changes)"], "method": "Plane-wave PAW DFT in our DFT code, with a smooth cutoff about 510 eV, Gaussian smearing of 0.01 eV, a dipole correction and a search for lower electronic states at each minimum and top. Structures, and every value that names no other method, are from r²SCAN+rVV10 on Γ alone, at its own lattice constant. The values of HSE06+rVV10, rev-vdW-DF2, RPBE are single points at those structures, and not their own minima or saddles. HSE06's rVV10 has our DFT code's own fitted damping. RPBE has no dispersion. The periodic cell is neutral, with one guest, and the sheet free-standing, with no substrate, metal film or field. Energies are static, with no zero-point or thermal terms, and with collinear spin and no spin–orbit coupling.", "search": "The learned potential PET-MAD-S 1.6 proposed the structures: it dropped the atom on up to ten spots of each face (or of one, where they're alike) and put it at 16 random places in the sheet, all within 3.1 Å of the defect's middle, and relaxed 3 ways through, of which 2 had their minima relaxed in DFT. The minima and tops given here were then relaxed in r²SCAN+rVV10, with every atom free and the cell fixed, the tops by a climbing elastic band. The atom was also dropped into the widest channel in r²SCAN+rVV10 itself. The path is the lowest over all those hops, which may be joined through copies by symmetry. Hops that looked far lower than the highest weren't climbed. No path was tried on which the atom stays behind in place of one of the sheet's, so a lower route may exist.", "lab_check": "The barriers are unchecked, as we found no measured one for a metal's passage through a known opening. Against related measurements, mostly on supported sheets or bulk crystals, r²SCAN+rVV10 missed two of our marks. Taking a top under the free atom's energy plus 0.3 eV as passable, it gave 4 of 5 reported outcomes (3 of them inferred with DFT's help), but not the only one that was blocked, Au at bilayer silica. For K on graphene it gave a binding 46% (0.46 eV) stronger, and a height just over 7% lower, than those on graphite, against marks of 25% and 7%. It met our marks on 6 bond lengths in graphene's holes (1.2% off on average; 4 are EXAFS fits of N-doped carbon powders) and on adatoms' sites and magnetism (5 of 6 right, but not Co's site).", "known_errors": "The search can miss a lower path or minimum. A second one, with other random starts and twice the effort, moved 5 of 58 random cases' barriers by over 0.1 eV: one down by 0.4 eV (53%), and four up by 8 to 14%. Another learned potential led DFT to a barrier over 0.1 eV lower in 2 of 27 (by 4 to 5%), and to such a deeper minimum in 1 of 28 (by 7% of its binding). Cells about twice as large moved 10 barriers by 0.05 eV on average (1.5% of their mean, but 45% of the smallest), and their binding energies by up to 7%, though the cases that depend most on the k-mesh weren't among them. In 4 cases VASP, on the same structures, differed by up to 0.02 eV in the barrier (at most 8%) and up to 0.13 eV in the binding energy (29% of that one).", "definitions": "A minimum counts if the guest has pulled none of the sheet's atoms from its place and lies within 3.9 Å of the defect's axis, or else only where no other was found. A landing is the lowest such one that an atom dropped from that side relaxed into, which can lie within the sheet, or at which the proposed paths stopped at over 0.5 Å from the middle on that side, if the way from there has the same top. A barrier is the path's top over that landing, so it leaves out the energy to get away again afterwards. The binding energy is the free atom's and the empty sheet's, less that of the deepest minimum that counts, which needn't lie on the path. A height is over the sheet's middle plane, as that lies about the atom. The solid metal is hcp Mg.", "empty_sheet": {"cell": "B33N35H6", "unstrained_lattice_constant_A": 2.499, "faces_are_alike": true, "widest_straight_channel_radius_to_the_nuclei_A": 1.78, "buckling_A": 1.79, "cell_moment_muB": {"r²SCAN+rVV10": 0.0, "HSE06+rVV10": 0.0, "rev-vdW-DF2": 0.0, "RPBE": 0.0}, "highest_filled_and_lowest_empty_level_from_the_upper_vacuum_eV": {"r²SCAN+rVV10": [-5.99, -0.99], "HSE06+rVV10": [-6.55, -1.15]}, "about": "This is the lowest form that was found from starts near the plain cut. One whose atoms have hopped to other sites could be lower.", "largest_move_as_the_opening_relaxed_A": 1.51}, "free_atom_moment_muB": {"r²SCAN+rVV10": 0.0, "HSE06+rVV10": 0.0, "rev-vdW-DF2": 0.0, "RPBE": 0.0}, "energies": {"barrier_from_above_eV": {"r²SCAN+rVV10": 1.8, "HSE06+rVV10": 1.91, "rev-vdW-DF2": 1.88, "RPBE": 2.01}, "binding_energy_eV": {"r²SCAN+rVV10": 0.19, "HSE06+rVV10": 0.21, "rev-vdW-DF2": 0.19, "RPBE": -0.04}, "top_over_the_free_atom_eV": {"r²SCAN+rVV10": 1.6, "HSE06+rVV10": 1.7, "rev-vdW-DF2": 1.69, "RPBE": 2.05}, "deepest_minimum_over_the_solid_metal_eV": {"r²SCAN+rVV10": 1.62}, "top_over_the_solid_metal_eV": {"r²SCAN+rVV10": 3.42}, "deepest_minimum_over_an_adatom_on_the_perfect_sheet_eV": {"r²SCAN+rVV10": -0.05, "HSE06+rVV10": -0.05, "rev-vdW-DF2": -0.04, "RPBE": -0.01}, "top_over_an_adatom_on_the_perfect_sheet_eV": {"r²SCAN+rVV10": 1.75, "HSE06+rVV10": 1.86, "rev-vdW-DF2": 1.84, "RPBE": 2.0}}, "agreement": {"barrier_from_above": "The 4 functionals span 0.21 eV (12% of r²SCAN+rVV10's value), and agree on the sign.", "binding_energy": "The 4 functionals span 0.25 eV (132% of r²SCAN+rVV10's value), and differ in sign.", "top_over_the_free_atom": "The 4 functionals span 0.45 eV (28% of r²SCAN+rVV10's value), and agree on the sign."}, "rates": {"about": "log₁₀ of the passages a second of an atom at the upper landing, by Arrhenius's law with an assumed, and not calculated, attempt frequency of 10¹³ per second. It leaves out getting away on the far side, and the atom's leaving by easier ways.", "at_100_C": {"r²SCAN+rVV10": -11.3, "HSE06+rVV10": -12.8, "rev-vdW-DF2": -12.4, "RPBE": -14.1, "spread_in_decades": 2.8}, "at_400_C": {"r²SCAN+rVV10": -0.5, "HSE06+rVV10": -1.3, "rev-vdW-DF2": -1.1, "RPBE": -2.0, "spread_in_decades": 1.6}}, "landing_from_above": {"height_A": 3.44, "nearest_neighbours_A": {"H": [3.46, 3.48], "B": [3.62]}, "guest_hirshfeld_moment_muB": 0.0, "guest_bader_charge_e": 0.08, "largest_move_of_a_sheet_atom_A": 0.07, "cell_moment_muB": {"r²SCAN+rVV10": 0.0, "HSE06+rVV10": 0.0, "rev-vdW-DF2": 0.0, "RPBE": 0.0}, "highest_filled_and_lowest_empty_level_from_the_upper_vacuum_eV": {"r²SCAN+rVV10": [-4.94, -1.68], "HSE06+rVV10": [-5.17, -1.58]}}, "top_of_the_path": {"height_A": -0.0, "nearest_neighbours_A": {"H": [2.22, 2.22], "N": [2.23, 2.23]}, "guest_hirshfeld_moment_muB": 0.0, "guest_bader_charge_e": 0.51, "largest_move_of_a_sheet_atom_A": 0.87, "cell_moment_muB": {"r²SCAN+rVV10": 0.0, "HSE06+rVV10": 0.0, "rev-vdW-DF2": 0.0, "RPBE": 0.0}, "highest_filled_and_lowest_empty_level_from_the_upper_vacuum_eV": {"r²SCAN+rVV10": [-3.21, -1.32], "HSE06+rVV10": [-3.4, -1.37]}, "energy_of_bending_the_sheet_alone_eV": 0.91}, "path": {"about": "From above to below, in r²SCAN+rVV10. Energies count from the landing from above, and the images' include the smearing's entropy.", "steps": [{"minimum_eV": 0.0, "height_A": 3.44, "nearest_neighbours_A": {"H": [3.46, 3.48], "B": [3.62]}}, {"hop": "climbed", "top_eV": 1.8, "images_height_A": [3.44, 3.07, 2.21, 1.21, -0.0, -1.24, -2.24, -3.18, -3.44], "images_eV": [0.0, 0.06, 0.67, 1.46, 1.85, 1.45, 0.63, 0.04, 0.0], "images_cell_moment_muB": [0, 0, 0, 0, 0, 0, 0, 0, 0]}, {"minimum_eV": 0.0, "height_A": -3.44, "nearest_neighbours_A": {"H": [3.46, 3.48], "B": [3.62]}}], "crosses_this_far_from_the_axis_A": 0.8}, "structures": {"about": "Cartesian positions in Å, from r²SCAN+rVV10, of the guest and of 24 of the sheet's atoms about its way.", "cell": [[14.996, 0.0, 0.0], [-7.498, 12.987, 0.0], [0.0, 0.0, 14.0]], "empty": ["B -2.49 2.89 -0.25", "N -1.26 2.27 -0.64", "B 1.25 -3.62 0.19", "N 1.32 -2.20 0.01", "N 2.57 -0.04 -0.01", "B 0.00 2.96 -0.64", "N 1.26 2.33 -0.90", "N 0.00 4.36 -0.31", "B 2.54 -1.47 0.00", "B 3.76 0.72 -0.18", "B 2.51 2.92 -0.52", "N -3.78 -2.18 0.30", "B -3.75 0.71 0.24", "N -2.59 -0.04 0.63", "N -3.72 2.15 -0.01", "B -1.27 -3.64 0.52", "B -2.57 -1.48 0.64", "N -1.39 -2.25 0.89", "H -0.58 -1.79 1.28", "H -1.76 0.47 0.88", "H -1.28 1.29 -0.89", "H 1.27 1.40 -1.28", "H 1.71 0.46 0.17", "H 0.46 -1.71 -0.17"], "landing_from_above": ["Mg 0.46 2.28 2.87", "B -2.49 2.89 -0.25", "N -1.26 2.27 -0.65", "B 1.25 -3.62 0.21", "N 1.32 -2.20 0.06", "N 2.57 -0.04 0.01", "B 0.00 2.96 -0.66", "N 1.26 2.32 -0.90", "N 0.00 4.36 -0.33", "B 2.54 -1.46 0.03", "B 3.76 0.72 -0.18", "B 2.51 2.92 -0.52", "N -3.78 -2.18 0.30", "B -3.75 0.71 0.25", "N -2.60 -0.04 0.65", "N -3.72 2.15 0.01", "B -1.28 -3.64 0.53", "B -2.57 -1.48 0.65", "N -1.40 -2.26 0.92", "H -0.60 -1.80 1.33", "H -1.77 0.46 0.92", "H -1.28 1.28 -0.87", "H 1.27 1.38 -1.26", "H 1.72 0.46 0.22", "H 0.46 -1.70 -0.10"], "top_of_the_path": ["Mg -0.68 0.39 0.00", "B -2.51 2.92 -0.32", "N -1.30 2.33 -0.91", "B 1.27 -3.62 0.33", "N 1.36 -2.22 0.15", "N 2.60 -0.06 -0.16", "B 0.01 3.02 -0.86", "N 1.27 2.40 -1.16", "N 0.01 4.37 -0.38", "B 2.57 -1.48 0.00", "B 3.77 0.71 -0.33", "B 2.53 2.94 -0.69", "N -3.77 -2.19 0.38", "B -3.78 0.72 0.32", "N -2.67 -0.04 0.91", "N -3.70 2.14 0.00", "B -1.28 -3.66 0.69", "B -2.61 -1.52 0.86", "N -1.44 -2.29 1.16", "H -0.62 -1.81 1.50", "H -2.15 0.42 1.66", "H -1.44 1.65 -1.66", "H 1.26 1.45 -1.51", "H 1.70 0.38 0.00", "H 0.52 -1.66 -0.01"]}, "run_times": ["relaxation with r²SCAN+rVV10 in our DFT code (2 atoms): 4 s on 8 vCPUs (AMD EPYC).", "starting structures, relaxed by the learned potential PET-MAD-S 1.6 (74 atoms): 88 s on 4 vCPUs (AMD EPYC).", "r²SCAN+rVV10 relaxations in our DFT code, with searches for lower electronic states, 19 runs (74 to 75 atoms): 35 to 556 s each on 16 vCPUs (AMD EPYC, Intel Xeon).", "a search for resting places and paths, by the learned potential PET-MAD-S 1.6 (75 atoms): 529 s on 8 vCPUs (AMD EPYC).", "r²SCAN+rVV10 climbing elastic band in our DFT code, with a search for lower electronic states at its top, 2 runs (75 atoms): 257 to 343 s each on 16 vCPUs (AMD EPYC).", "single points in our DFT code, with searches for lower electronic states, by r²SCAN+rVV10, rev-vdW-DF2, RPBE, 4 runs (1 to 75 atoms): 43 to 248 s each on 16 vCPUs (AMD EPYC, Intel Xeon).", "HSE06+rVV10 single point in our DFT code, started from r²SCAN+rVV10's, with searches for lower electronic states, 2 runs (75 atoms): 22 to 46 s each on one H100.", "single points in our DFT code, with searches for lower electronic states, by r²SCAN+rVV10 (74 atoms): 105 s on 16 vCPUs (Intel Xeon).", "HSE06+rVV10 single point in our DFT code, started from r²SCAN+rVV10's, with searches for lower electronic states, 2 runs (1 to 74 atoms): 15 to 24 s each on one H200.", "r²SCAN+rVV10 relaxation of the solid metal in our DFT code (2 atoms): 10 s on 8 vCPUs (AMD EPYC)."]}